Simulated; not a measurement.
{"about": "The threshold displacement energy is the least kinetic energy that one atom of a crystal has to be given for a defect to be left behind. It decides which ions and electrons damage the crystal in plasma etching, ion implantation and electron microscopy, and it depends strongly on the direction of the kick.", "case": "S, bonded to 3 Mo, in MoS2 (2H structure), kicked in one direction (random direction 2, along [−0.18 −0.82 1 0.12], 50° from pointing at a bonded neighbour)", "series": ["Displacing S, bonded to 3 Mo, in MoS2 (2H structure), as the kick's direction (indexed in hexagonal axes) changes", "Displacing an atom X, bonded to 3 A, in crystals AX2 of the 2H structure, with the kick's direction fixed (random direction 2, along [−0.18 −0.82 1 0.12], 50° from pointing at a bonded neighbour), as the crystal changes"], "method": "Born–Oppenheimer molecular dynamics in r²SCAN, in VASP (plane waves to 300 eV, the PAW files Mo_pv, S, the Γ point alone, no spin, and Gaussian smearing of 0.1 eV), in a cell of 150 atoms at the lattice constants of r²SCAN+rVV10. One atom of the relaxed crystal is given the kick, and our own velocity Verlet integrator moves the atoms on VASP's forces. Friction on the half of the atoms that lie farthest from the kick stands in for the rest of the crystal. A trajectory ends once every atom is back on a site of its own element, though not necessarily its first one, or once the damage has stopped changing. What is left is then relaxed, and counts as damage if an atom is still out of place and the cell lies over 0.5 eV above the perfect one. The kick is raised in strides of 20%, or more while no atom gets far, and the first stride that leaves damage is halved. Where an atom first went over 1.8 bonds and came back, at under two thirds of the threshold, the kicks 9.5% on either side are tried too. This is the bulk crystal, in which the next layer stops an atom that would leave a monolayer.", "limits": "The nuclei are classical and start at rest, with no thermal or zero-point motion, which would blur the threshold. The electrons stay in their lowest state without spin, so excited states and doping play no part. The cell as a whole is neutral, though a vacancy and an interstitial in it can take opposite charges. Damage counts as lasting if it's still there at the end, however small the barrier to its healing, so much of it may not survive at room temperature. A stronger kick doesn't always leave more damage, and a narrow window of damage can be missed between the kicks that were tried, or below them.", "tests_of_the_method": "The cell's size, the friction and the rules for ending a trajectory were tested without DFT, on 180 thresholds in eight classical models of Si, diamond, SiC, GaN, CdTe, quartz and MgO, against longer runs in cells of about 4,000 atoms with no friction, and with the damage relaxed in both. Of the thresholds for any damage, 60% were the same and 86% within 20%, but 8% differed by over a factor of 1.5, and those for a vacancy and an interstitial did about as well. In the same models a search in steps of 9.5% found a lower window of damage in a tenth of the cases, a median 30% lower. The PAW files' errors at short range are from two free atoms' energy in r²SCAN, in VASP at 400 eV, less that with all electrons, in PySCF. Of 24 relaxed vacancy–interstitial pairs that were drawn at random (in Al2O3, AlN, GaAs, Ge, MgO, Si3N4, SiC, SiGe, SiO2), and run for 0.5 ps at about 250 K, 24 lasted. ", "lab_check": "In crystals of this sort these thresholds haven't been checked against measurements. In oxides, the same method's least thresholds for O came out 60% and 72% under two measured ones.", "crystal_in_r²SCAN": {"name": "MoS2 (2H structure)", "axes_in_which_directions_are_indexed_Å": {"a": [3.173, 0.0, 0.0], "b": [-1.587, 2.748, 0.0], "c": [0.0, 0.0, 12.435]}, "volume_per_atom_Å³": 18.07, "masses_Da": {"Mo": 95.95, "S": 32.06}, "shortest_distance_between_the_supercell's_images_Å": 15.0, "the_struck_atom's_bonds_Å": {"Mo": [2.4, 2.4, 2.4]}, "note": "The cell, and so its axes and volume, are r²SCAN+rVV10's.", "the_struck_atom's_Bader_charge": -0.61, "mean_Bader_charges": {"Mo": 1.22, "S": -0.61}}, "direction": {"name": "random direction 2, along [−0.18 −0.82 1 0.12], 50° from pointing at a bonded neighbour", "unit_vector": [-0.158, -0.948, 0.276], "atoms_near_its_line": [{"element": "Mo", "ahead_Å": 1.05, "aside_Å": 2.16}, {"element": "Mo", "ahead_Å": 1.55, "aside_Å": 1.84}, {"element": "S", "ahead_Å": 2.36, "aside_Å": 2.13}, {"element": "S", "ahead_Å": 2.86, "aside_Å": 1.38}, {"element": "Mo", "ahead_Å": 3.9, "aside_Å": 0.78}]}, "threshold_displacement_energy_in_r²SCAN": {"for_any_lasting_damage": {"eV": 23.7, "between_eV": [22.6, 24.8]}, "for_a_vacancy_and_an_interstitial": {"eV": 23.7, "between_eV": [22.6, 24.8]}, "about": "Each is the middle of the two kicks that it lies between. The second needs an empty site: one that is left over when as many sites as possible are each given an atom of their own, within 0.8 of their shortest bond, or 0.65 for an atom of another element that has a nearer site. The second is usually sought up to three times the first, or 153 eV. The first also counts switched bonds and swapped atoms, if they cost over 0.5 eV. Either counts damage among any of the crystal's elements, and not only the struck one."}, "kicks_tried_in_r²SCAN": [{"kick_eV": 6.91, "outcome": "no damage: the crystal healed", "farthest_move_of_the_struck_atom_Å": 1.27, "most_kinetic_energy_of_another_atom_eV": 1.2, "fs": 115, "steps": 36, "drift_in_energy_as_percent_of_the_kick": -0.4}, {"kick_eV": 9.95, "outcome": "no damage: the crystal healed", "farthest_move_of_the_struck_atom_Å": 1.91, "most_kinetic_energy_of_another_atom_eV": 1.1, "fs": 163, "steps": 52, "drift_in_energy_as_percent_of_the_kick": -0.2}, {"kick_eV": 11.9, "outcome": "no damage: the crystal healed", "farthest_move_of_the_struck_atom_Å": 2.44, "most_kinetic_energy_of_another_atom_eV": 1.1, "fs": 424, "steps": 105, "drift_in_energy_as_percent_of_the_kick": -0.1}, {"kick_eV": 14.3, "outcome": "no damage: the crystal healed", "farthest_move_of_the_struck_atom_Å": 2.79, "most_kinetic_energy_of_another_atom_eV": 2.3, "fs": 299, "steps": 88, "drift_in_energy_as_percent_of_the_kick": 0.0}, {"kick_eV": 17.2, "outcome": "no damage: the crystal healed", "farthest_move_of_the_struck_atom_Å": 3.14, "most_kinetic_energy_of_another_atom_eV": 2.0, "fs": 266, "steps": 81, "drift_in_energy_as_percent_of_the_kick": -0.3}, {"kick_eV": 20.6, "outcome": "no damage: the crystal healed", "farthest_move_of_the_struck_atom_Å": 4.13, "most_kinetic_energy_of_another_atom_eV": 2.7, "fs": 1026, "steps": 259, "drift_in_energy_as_percent_of_the_kick": -2.5}, {"kick_eV": 22.6, "outcome": "no damage: the crystal healed as it was relaxed", "farthest_move_of_the_struck_atom_Å": 4.34, "most_kinetic_energy_of_another_atom_eV": 3.1, "fs": 984, "steps": 247, "drift_in_energy_as_percent_of_the_kick": -0.9}, {"kick_eV": 24.8, "outcome": "damage (empty sites: 1 S; atoms between sites or sharing one: 1 S)", "farthest_move_of_the_struck_atom_Å": 5.26, "most_kinetic_energy_of_another_atom_eV": 3.5, "stored_energy_eV": 6.01, "fs": 973, "steps": 237, "drift_in_energy_as_percent_of_the_kick": -1.3}], "course_of_the_weakest_damaging_kick_in_r²SCAN": {"kick_eV": 24.8, "columns": ["fs", "the struck atom's distance from its site, Å", "its kinetic energy, eV", "the cell's potential energy, eV"], "rows": [[3.7, 0.45, 23.51, 1.29], [5.61, 0.67, 21.93, 2.85], [8.62, 1.01, 18.89, 5.79], [11.87, 1.34, 16.25, 8.14], [17.8, 1.88, 12.76, 10.67], [26.74, 2.49, 5.57, 13.99], [38.94, 2.88, 5.32, 10.95], [59.2, 3.42, 3.19, 16.98], [89.38, 3.8, 0.08, 20.6], [132.53, 3.86, 0.4, 17.67], [197.31, 4.24, 0.22, 16.59], [299.04, 5.22, 0.33, 15.88], [441.32, 4.9, 0.15, 13.51], [662.51, 3.78, 0.0, 12.43]], "highest_potential_energy": {"eV": 20.67, "as_percent_of_the_kick": 83, "fs": 85.2, "the_struck_atom's_distance_from_its_site_Å": 3.79}, "most_kinetic_energy_of_another_atom": {"element": "S", "eV": 3.5, "fs": 32.9}, "closest_approaches_Å": {"Mo–Mo": 2.68, "Mo–S": 1.85, "S–S": 1.67}, "error_of_the_PAW_files_for_two_free_atoms_that_close_as_percent_of_the_kick": {"Mo–S": -0.2, "S–S": -0.7}}, "what_it_leaves_in_r²SCAN": {"kick_eV": 24.8, "the_struck_atom_ends": "between sites, 4.1 Å from its start", "empty_sites": [{"element": "S", "from_the_struck_atom's_site_Å": 0.0}], "atoms_out_of_place": 1, "those_atoms": [{"atom": "the struck S (number 2)", "moved_Å": 4.06, "nearest_site": "S", "from_that_site_Å": 1.38, "from_the_nearest_empty_site_or_its_periodic_image_Å": 4.06, "neighbours_Å": [["S", 1.86]]}], "atoms_that_took_a_like_atom's_site": 0, "stored_energy_eV": 6.01, "stored_as_percent_of_the_kick": 24}, "energies_by_method": {"about": "Single points in VASP, without spin, on the r²SCAN structures from the kick of 24.8 eV, each less the perfect cell's energy in the same method. They show how far the methods agree on the energies behind the threshold, and aren't thresholds themselves.", "potential_energy_of_its_highest_frame": {"r²SCAN": {"eV": 20.67}, "PBEsol": {"eV": 19.27, "percent_over_r²SCAN": -6.8}, "RPBE": {"eV": 19.76, "percent_over_r²SCAN": -4.4}, "HSE06": {"eV": 21.32, "percent_over_r²SCAN": 3.2}, "with_other_settings": {"r²SCAN on four k-points": {"eV": 20.65, "percent_over_r²SCAN": -0.1}}, "the_methods_agree_on_its_sign": true}, "energy_stored_in_the_relaxed_damage": {"r²SCAN": {"eV": 6.01}, "PBEsol": {"eV": 5.55, "percent_over_r²SCAN": -7.7}, "RPBE": {"eV": 5.85, "percent_over_r²SCAN": -2.6}, "HSE06": {"eV": 6.06, "percent_over_r²SCAN": 0.8}, "with_other_settings": {"r²SCAN on four k-points": {"eV": 6.01, "percent_over_r²SCAN": 0.0}}, "the_methods_agree_on_its_sign": true}, "spin": "In r²SCAN, a start from parallel moments on the atoms around the damage finds no lower state with spin."}, "projectiles_from_r²SCAN's_threshold_for_any_damage": {"about": "The least energy with which each could hand a free atom of this element 23.7 eV, in one head-on collision. These aren't a real ion's thresholds: it loses energy on its way in and pushes on several atoms at once, but in a compound can hand on more by way of another element's atom.", "ions_eV": {"H": 200.0, "He": 60.0, "B": 31.4, "F": 25.4, "Ar": 24.0, "As": 28.2, "Xe": 37.6}, "electron_keV": 273.0}, "structures": {"about": "Lengths are in Å, positions are Cartesian, and atoms are counted from 0.", "primitive_cell": {"symbols": ["Mo", "Mo", "S", "S", "S", "S"], "cell": [[3.1732, 0.0, 0.0], [-1.5866, 2.7481, 0.0], [0.0, 0.0, 12.4355]], "positions": [[0.0, 1.832, 3.1089], [1.5866, 0.916, 9.3266], [0.0, 1.832, 7.7709], [1.5866, 0.916, 4.6646], [1.5866, 0.916, 1.5531], [0.0, 1.832, 10.8823]]}, "struck_atom_of_the_primitive_cell": 2, "supercell_in_primitive_vectors": [[3, 2, -1], [2, 3, 1], [5, 0, 0]], "struck_atom_of_the_supercell": {"number": 2, "starts_at": [0.0, 1.832, 7.773]}, "supercell_after_the_kick_of_24.8_eV": {"symbols": ["Mo", "Mo", "S", "S", "S", "S", "Mo", "Mo", "S", "S", "S", "S", "Mo", "Mo", "S", "S", "S", "S", "Mo", "Mo", "S", "S", "S", "S", "Mo", "Mo", "S", "S", "S", "S", "Mo", "Mo", "S", "S", "S", "S", "Mo", "Mo", "S", "S", "S", "S", "Mo", "Mo", "S", "S", "S", "S", "Mo", "Mo", "S", "S", "S", "S", "Mo", "Mo", "S", "S", "S", "S", "Mo", "Mo", "S", "S", "S", "S", "Mo", "Mo", "S", "S", "S", "S", "Mo", "Mo", "S", "S", "S", "S", "Mo", "Mo", "S", "S", "S", "S", "Mo", "Mo", "S", "S", "S", "S", "Mo", "Mo", "S", "S", "S", "S", "Mo", "Mo", "S", "S", "S", "S", "Mo", "Mo", "S", "S", "S", "S", "Mo", "Mo", "S", "S", "S", "S", "Mo", "Mo", "S", "S", "S", "S", "Mo", "Mo", "S", "S", "S", "S", "Mo", "Mo", "S", "S", "S", "S", "Mo", "Mo", "S", "S", "S", "S", "Mo", "Mo", "S", "S", "S", "S", "Mo", "Mo", "S", "S", "S", "S"], "cell": [[6.3464, 5.4961, -12.4355], [1.5866, 8.2442, 12.4355], [15.8659, 0.0, 0.0]], "positions": [[0.0, 1.83, 3.0], [1.56, 0.96, 9.51], [-0.02, -1.84, 6.05], [1.57, 0.86, 4.53], [1.61, 1.0, 1.41], [0.01, 1.87, 11.04], [3.17, 1.84, 3.05], [4.75, 0.92, 9.36], [3.07, 1.82, 7.86], [4.73, 0.9, 4.62], [4.79, 0.93, 1.52], [3.2, 1.84, 10.97], [1.58, 4.58, 3.1], [3.15, 3.65, 9.38], [1.55, 4.5, 7.82], [3.16, 3.64, 4.64], [3.18, 3.69, 1.54], [1.57, 4.6, 10.92], [6.35, 1.83, 3.1], [7.94, 0.92, 9.33], [6.32, 1.83, 7.78], [7.93, 0.91, 4.66], [7.93, 0.92, 1.55], [6.36, 1.83, 10.89], [4.76, 4.58, 3.11], [6.35, 3.66, 9.34], [4.74, 4.57, 7.8], [6.34, 3.66, 4.66], [6.35, 3.66, 1.56], [4.77, 4.58, 10.9], [3.17, 7.33, 3.1], [4.76, 6.41, 9.35], [3.18, 7.33, 7.78], [4.77, 6.43, 4.65], [4.73, 6.39, 1.54], [3.16, 7.32, 10.88], [9.52, 1.83, 3.1], [11.13, 0.92, 9.37], [9.55, 1.83, 7.79], [11.13, 0.9, 4.62], [11.08, 0.93, 1.52], [9.51, 1.83, 10.89], [7.93, 4.58, 3.11], [9.53, 3.66, 9.34], [7.94, 4.59, 7.8], [9.52, 3.66, 4.66], [9.52, 3.66, 1.56], [7.94, 4.56, 10.9], [6.33, 7.33, 3.06], [7.94, 6.41, 9.37], [6.36, 7.36, 7.84], [7.93, 6.44, 4.63], [7.93, 6.39, 1.53], [6.34, 7.29, 10.94], [4.76, 10.08, 3.01], [6.34, 9.15, 9.45], [4.81, 10.11, 7.85], [6.39, 9.2, 4.54], [6.28, 9.1, 1.42], [4.72, 10.07, 10.96], [12.69, 1.84, 3.04], [14.32, 0.97, 9.52], [12.8, 1.82, 7.87], [14.29, 0.86, 4.52], [14.25, 1.0, 1.41], [12.67, 1.85, 10.98], [11.11, 4.58, 3.1], [12.72, 3.66, 9.39], [11.14, 4.57, 7.81], [12.7, 3.64, 4.64], [12.68, 3.69, 1.53], [11.11, 4.58, 10.91], [9.53, 7.33, 3.05], [11.12, 6.41, 9.36], [9.52, 7.36, 7.84], [11.09, 6.42, 4.64], [11.13, 6.39, 1.54], [9.54, 7.29, 10.95], [7.93, 10.0, 2.86], [9.54, 9.15, 9.46], [7.94, 10.06, 7.99], [9.48, 9.2, 4.53], [9.58, 9.1, 1.42], [7.93, 10.05, 11.03], [6.28, 12.86, 2.86], [7.94, 11.94, 9.52], [6.38, 12.93, 8.0], [7.93, 11.91, 4.18], [7.93, 11.91, 1.33], [6.31, 12.86, 11.05], [14.28, 4.58, 3.09], [15.87, 3.61, 9.43], [14.32, 4.5, 7.82], [15.86, 3.61, 4.62], [15.86, 3.71, 1.52], [14.31, 4.6, 10.92], [12.69, 7.33, 3.1], [14.29, 6.4, 9.33], [12.69, 7.33, 7.79], [14.27, 6.4, 4.66], [14.29, 6.42, 1.55], [12.72, 7.32, 10.89], [11.11, 10.08, 3.01], [12.7, 9.16, 9.35], [11.07, 10.1, 7.86], [12.66, 9.18, 4.62], [12.73, 9.14, 1.52], [11.15, 10.07, 10.97], [9.58, 12.86, 2.86], [11.11, 11.92, 9.44], [9.49, 12.92, 8.0], [11.05, 11.93, 4.53], [11.19, 11.88, 1.41], [9.56, 12.86, 11.05], [15.86, 7.33, 3.12], [17.45, 6.4, 9.32], [15.87, 7.32, 7.76], [17.45, 6.41, 4.67], [17.44, 6.42, 1.56], [15.87, 7.34, 10.86], [14.28, 10.08, 3.1], [15.87, 9.16, 9.31], [14.26, 10.08, 7.78], [15.86, 9.17, 4.66], [15.87, 9.15, 1.56], [14.3, 10.08, 10.88], [12.7, 12.82, 3.05], [14.28, 11.92, 9.34], [12.65, 12.83, 7.82], [14.26, 11.91, 4.64], [14.31, 11.9, 1.53], [12.73, 12.84, 10.93], [17.45, 10.08, 3.1], [19.04, 9.17, 9.35], [17.47, 10.09, 7.78], [19.07, 9.19, 4.63], [19.0, 9.14, 1.53], [17.44, 10.08, 10.88], [15.87, 12.82, 3.1], [17.46, 11.92, 9.34], [15.87, 12.83, 7.77], [17.47, 11.92, 4.64], [17.42, 11.9, 1.53], [15.87, 12.83, 10.88], [19.03, 12.82, 3.05], [20.62, 11.93, 9.44], [19.08, 12.83, 7.82], [20.68, 11.93, 4.53], [20.54, 11.89, 1.41], [19.0, 12.84, 10.93]]}}, "run_times": ["r²SCAN+rVV10 relaxation of the crystal's own cell in VASP (6 atoms): 153 s on 16 vCPUs (AMD EPYC).", "r²SCAN relaxation in VASP (150 atoms): 508 s on 32 vCPUs (AMD EPYC).", "a leg of a r²SCAN trajectory in VASP, 17 runs (150 atoms): 2,024 to 3,666 s each on 32 vCPUs (AMD EPYC, Intel Xeon).", "r²SCAN relaxation after a trajectory, in VASP, 3 runs (150 atoms): 1,028 to 5,475 s each on 32 vCPUs (AMD EPYC, Intel Xeon).", "single points in VASP (r²SCAN, PBEsol, RPBE), 3 runs (150 atoms): 301 to 395 s each on 32 vCPUs (AMD EPYC, Intel Xeon).", "single point in VASP (r²SCAN), 4 runs (150 atoms): 340 to 1,260 s each on 32 vCPUs (AMD EPYC, Intel Xeon).", "single points in VASP (r²SCAN, HSE06), 3 runs (150 atoms): 2,046 to 4,119 s each on 32 vCPUs (AMD EPYC, Intel Xeon).", "r²SCAN single point in VASP, with Bader's charges by critic2 (150 atoms): 210 s on 32 vCPUs (AMD EPYC)."]}